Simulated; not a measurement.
{"formula": "Y5PtCu2", "space_group": "I4/mcm", "property": "relaxed structure and formation energy", "method": {"name": "r²SCAN", "program": "dft", "known_error": "On alloys and other crystals with few anions or none in our tests, it missed measured formation enthalpies by 0.05 eV per atom and volumes by 1.5% on average. Its competing phases and elements may have used any of our builds. Put on one zero, their energies agreed within 0.13 meV per atom in nine of ten, but about one magnetic run in fifty ended in another state."}, "notes": ["A learned potential took the relaxation's first steps, and DFT finished it. No distortion of lower symmetry was looked for, except any that an order of spins or orbitals brings, so the crystal may be unstable against one.", "The values with spin–orbit coupling rest on a further run, with no atom moved and the spins started along c. All the others leave it out.", "The hull is built from a list of measured and predicted phases of these elements, in the same method. Most of those were relaxed by a learned potential and then loosely by DFT, which in a few left the potential's cell as it was.", "In our tests the cohesive energies of 22 transition metals missed by 0.4 eV per atom on average, and a compound carries its elements' errors in proportion.", "The states at the Fermi level are averaged over about 0.1 eV.", "A label such as Y1 counts that element's sites, in the structure's order.", "The formation energy is relative to hcp Y (ferromagnetic in r²SCAN, unlike the real metal; the moments lower that metal by about 40 meV per Y atom), fcc Pt and fcc Cu.", "Our list of phases has no other structure of this formula, so none was compared."], "caution": "Some of these results are doubtful; see the notes after them.", "values": {"formation_energy_eV_per_atom": -0.458, "energy_above_hull_meV_per_atom": 41, "cohesive_energy_eV_per_atom": 4.72, "band_gap_eV": 0.0, "states_at_fermi_level_per_eV_per_atom": 0.95, "unenhanced_sommerfeld_coefficient_mJ_per_K2_per_mol_of_atoms": 2.24, "density_g_per_cm3": 6.63, "volume_Å3_per_atom": 24.01, "magnetic_order": "ferromagnetic", "kind_of_order_is_decided_in_this_method": false, "net_moment_μB_per_formula_unit": 1.64, "formation_energy_with_spin_orbit_eV_per_atom": -0.457, "band_gap_with_spin_orbit_eV": 0.0, "states_at_fermi_level_with_spin_orbit_per_eV_per_atom": 0.96, "dimensions_of_bonding": 3, "is_polar": false, "nearest_neighbours_Å": {"Cu–Cu": 2.39, "Y–Cu": 2.81, "Y–Pt": 3.03}, "neighbours": {"Y1": "4 Cu at 2.81 Å and 8 Y at 3.49 Å", "Y2": "2 Pt at 3.03 Å, 3 Cu (1 at 3.10 and 2 at 3.13 Å) and 8 Y at 3.43 to 3.69 Å", "Pt": "8 Y at 3.03 Å [square antiprism]", "Cu": "1 Cu at 2.39 Å and 8 Y (2 at 2.81, 2 at 3.10 and 4 at 3.13 Å)"}, "lowest_mixture_of_other_formulas": [{"formula": "YCu", "space_group": "Pnma", "share_of_atoms": 0.5, "formation_energy_eV_per_atom": -0.242, "structure_is_from": "the Materials Project"}, {"formula": "Y3Pt", "space_group": "Pnma", "share_of_atoms": 0.5, "formation_energy_eV_per_atom": -0.756, "structure_is_from": "the Materials Project"}], "energy_above_that_mixture_meV_per_atom": 41}, "structure": {"cell": {"a": 7.055, "c": 15.437}, "sites": [["Y", "4c", 0, 0, 0], ["Y", "16l", 0.174, 0.674, 0.1503], ["Pt", "4a", 0, 0, 0.25], ["Cu", "8h", 0.3804, 0.8804, 0]], "relaxed_in": "r²SCAN", "before_relaxation": {"source": "a calculated one from the Alexandria database", "space_group": "I4/mcm", "cell": {"a": 7.086, "c": 15.47}, "sites": [["Y", "4c", 0, 0, 0], ["Y", "16l", 0.1741, 0.6741, 0.1501], ["Pt", "4a", 0, 0, 0.25], ["Cu", "8h", 0.3783, 0.8783, 0]]}}, "notes_on_the_results": {"notes": ["The magnetic order is undecided, since a rougher run with opposed spins, which are slight within the atomic spheres, ended near or below parallel spins and wasn't followed up. DFT often gives a metal weak moments that the real one lacks, so this one's may not be real."]}, "run_times": {"relaxation_and_ground_state": ["The learned potential PET-MAD, first guess at the structure, which DFT may not use (16 atoms): 12 s on 4 vCPUs (AMD EPYC).", "r²SCAN single point, 7 runs (16 atoms): from 6 s (75 k-points, light settings) to 40 s (32 k-points, spin-polarised) on 4 vCPUs, summing to 2.6 min.", "r²SCAN single point, 4 runs (16 atoms, spin-polarised): from 19 s (245 k-points) to 30 s (75 k-points, light settings) on 16 vCPUs, summing to 99 s.", "r²SCAN relaxation (16 atoms, 147 k-points, spin-polarised, 5 steps): 55 s on 16 vCPUs (Intel Xeon).", "r²SCAN single point with band energies (16 atoms, 245 k-points, bands at 70 k-points, spin-polarised): 30 s on 16 vCPUs (AMD EPYC).", "r²SCAN single point with density of states (16 atoms, 75 k-points, 600-point k-mesh for the density of states, spin-polarised): 19 s on 16 vCPUs (AMD EPYC).", "r²SCAN+SOC single point with density of states (16 atoms, 75 k-points, 600-point k-mesh for the density of states): 60 s on 16 vCPUs (AMD EPYC).", "Together these used 81 vCPU-minutes."]}}